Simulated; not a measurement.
{"formula": "Sr2Zn4InAl3", "space_group": "P-4m2", "property": "orbital make-up of the electronic states", "method": {"name": "r²SCAN, with Löwdin's projections of the states", "program": "our DFT code", "known_error": "In our tests on 61 crystals, our DFT code and VASP agreed within 0.05 eV on a centre and 1 point on a share nine times in ten, but another choice of orbitals often changes a share by 10 to 60% of itself, and typically moves a centre by 0.1 eV, or by 0.3 for an early metal's d and 0.7 for a metal's p."}, "notes": ["Our DFT code projects the states on free atoms' orbitals, made orthogonal by Löwdin's method, and our own script averages over energy, so counts and shares are approximate.", "A shell's centre is the mean energy of the middle 80% of its filled states, over all its element's atoms, and its marks are the means around their 10% and 90% points. Its count includes its share of the bonds, so a formally empty shell has one too.", "In our tests against measurement (in arXiv:1505.05245 and arXiv:2007.11150), r²SCAN put the d states of Zn and Cd 1.6 to 3.2 eV too high.", "Energies are from the Fermi level, and states are counted down to −17 eV. A shell may have gaps between its marks, so its centre is a mean and needn't be a level. Weight in a distant band can pull a mark far out, and the centre too.", "Densities of states are of both spins, and are converged to about 5%, except beside narrow peaks and in dips. Those at the Fermi level are averaged over about 0.1 eV, so beside a steep edge they take in its tail.", "The rest of the states lies in shells that aren't named, such as most elements' outer s, or in no orbital, as between the atoms. Most metals' empty p shells aren't projected on, so their neighbours' counts and shares take in part of that weight.", "The empty d shell of Sr is projected on for the shares, and not for the counts.", "The d shell of Sr is wide enough to take in part of the neighbours' states, so its weight at the Fermi level can be too high.", "These states are calculated without spin–orbit coupling, which would split In 5p."], "structure": {"cell": {"a": 4.395, "c": 11.089}, "sites": [["Sr", "2g", 0, 0.5, 0.2415], ["Zn", "1a", 0, 0, 0], ["Zn", "1b", 0.5, 0.5, 0], ["Zn", "2g", 0, 0.5, 0.6448], ["In", "1c", 0.5, 0.5, 0.5], ["Al", "1d", 0, 0, 0.5], ["Al", "2g", 0, 0.5, 0.8752]], "relaxed_in": "r²SCAN", "starting_structure": "a calculated one from the Alexandria database"}, "values": {"filled_shells": {"Zn 3d": {"electrons_per_atom": 10.0, "centre_eV": -7.45, "lower_mark_eV": -7.7, "upper_mark_eV": -7.2}, "In 5s": {"electrons_per_atom": 1.4, "centre_eV": -5.71, "lower_mark_eV": -8.7, "upper_mark_eV": -2.0}, "In 5p": {"electrons_per_atom": 2.9, "centre_eV": -2.77, "lower_mark_eV": -6.8, "upper_mark_eV": -0.5}, "Al 3p": {"electrons_per_atom": 3.1, "centre_eV": -2.28, "lower_mark_eV": -6.3, "upper_mark_eV": -0.4}}, "states_at_the_fermi_level_per_eV_per_atom": 0.37, "mean_states_per_eV_per_atom_in_ranges_from_the_fermi_level": {"−1.5 to 0 eV": 0.48, "−0.3 to 0 eV": 0.39, "0 to 0.3 eV": 0.33, "0 to 1.5 eV": 0.26}, "shares_at_the_fermi_level_percent": {"Al 3p": 42, "Sr 4d": 27, "In 5p": 10, "In 5s": 1, "Zn 3d": 1, "the rest": 18}, "states_at_the_fermi_level_per_eV_per_atom_of_its_element": {"Sr 4d": 0.5, "Zn 3d": 0.013, "In 5s": 0.053, "In 5p": 0.36, "Al 3p": 0.51}}, "ground_state": {"method": "r²SCAN", "program": "our DFT code", "energy_above_hull_meV_per_atom": 49, "magnetic_order": "none"}, "notes_on_the_results": {"notes": ["Within 1.5 eV of the Fermi level the density of states, per eV and atom and averaged over about 0.1 eV, is highest (0.56) at −1.25 eV. It stays above half of that from −2.68 to +0.62 eV, which reaches beyond those 1.5 eV. Within 1.5 eV of the Fermi level it is lowest (0.16) at +1.45 eV."]}, "run_times": {"this_property": ["Our DFT code, r²SCAN single point with density of states, 2 runs (10 atoms, 256 k-points, 1,350-point k-mesh for the density of states): 26 to 27 s each on 16 vCPUs (AMD EPYC).", "Of these, the runs added for the analysis of the shells (methods run: r²SCAN) used 7.2 vCPU-minutes.", "Of these, the runs added for the analysis of the Fermi level (methods run: r²SCAN) used 6.9 vCPU-minutes.", "A calculation may also rest on runs that weren't added for it."]}}